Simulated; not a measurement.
{"formula": "V2OF5", "space_group": "P1", "property": "lattice thermal conductivity", "of": {"temperature_K": 300}, "method": {"name": "the phonons' Boltzmann equation with three-phonon, four-phonon and isotope scattering but none by spins, and wave-like tunnelling between branches, on forces from r²SCAN+U", "program": "The DFT code, phono3py 4.13 and FourPhonon 1.3, with our own scripts for the force constants", "known_error": "In our test of r²SCAN near 300 K on 44 crystals that are bonded in three dimensions, it lay typically 13% above single crystals' measured values and 50% above polycrystals', and one in ten was off by a factor of 2. None of those was a metal or a magnet, or held hydrogen."}, "notes": ["The crystal is taken as perfectly ordered, and any mixing of its elements on one kind of site, as in a solid solution, would usually lower the conductivity, and greatly if their masses differ widely.", "The conductivity is a mean over directions, for the perfect lattice as it is at 0 K, whether or not that survives to this temperature.", "The force constants were fitted to the forces in 296 randomly displaced supercells, with Born charges found by perturbation theory with PBEsol+U, on the crystal as relaxed in that, with a U of 2.4 eV on V.", "The forces are those of the ferromagnetic state that was calculated, at 0 K. Heat that the spins carry is left out, and so is their scattering of phonons. That scattering would lower the lattice's part, above all where the spins are disordered. In our test at 300 K, MnF₂, MnO and MnTe, and NiO and Fe₂O₃ with a U, came out at 0.7 to 1.4 times their measured conductivities, but Cr₂O₃ at 3.4 times.", "The strongest bonds set the cubic forces' share, which says little of a loosely held atom.", "The carriers' medians are weighted by the heat that each mode carries, and that of the free path needn't be the product of the other two. These medians follow whichever modes still carry the heat, so more scattering can raise them.", "Branches are counted from the lowest at each wavevector.", "The phonons' mesh has 1,331 wavevectors, and a listed mode's share of the heat is that of all its equivalent wavevectors together. The modes nearest Γ also stand for the longer waves that the mesh misses, so their shares, and those of the lowest frequencies, depend on the mesh.", "Tunnelling between branches is in the conductivity, and is left out of the shares of the heat and of the medians.", "An element's sites are numbered in the order in which the structure lists them.", "The heat capacity and the diffusivity too are the vibrations' alone.", "Wavevectors q are in the reciprocal axes of the conventional cell.", "The remaining notes are on the crystal's structure and ground state.", "In our tests on five chlorides and bromides, the gap in r²SCAN with a U was up to 1.5 eV too narrow. We have tested no fluoride, whose gap may be several eV too narrow.", "r²SCAN+U can choose the wrong magnetic order, or give one to a crystal that really has none."], "caution": "Some of these results are doubtful; see the notes after them.", "structure": {"cell": {"a": 5.074, "b": 5.117, "c": 5.288, "alpha": 90.78, "beta": 118.18, "gamma": 119.25}, "sites": [["V", "1a", 0, 0, 0], ["V", "1a", 0.0074, 0.4849, 0.4764], ["O", "1a", 0.0715, 0.3343, 0.2515], ["F", "1a", 0.1135, 0.2533, 0.7576], ["F", "1a", 0.4945, 0.1392, 0.2604], ["F", "1a", 0.4975, 0.8523, 0.7411], ["F", "1a", 0.8842, 0.7421, 0.2429], ["F", "1a", 0.9048, 0.6435, 0.7401]], "relaxed_in": "r²SCAN+U (U = 1 eV on V)", "starting_structure": "a calculated one from the Materials Project"}, "values": {"conductivity_W_per_m_K": 6.6, "conductivity_by_axis_W_per_m_K": {"a": 5.7, "b": 5.8, "c": 7.2}, "principal_conductivities_W_per_m_K": [5.7, 5.9, 8.1], "isotopically_pure_conductivity_W_per_m_K": 6.6, "conductivity_in_100_nm_grains_W_per_m_K": 5.3, "conductivity_by_axis_within_one_100_nm_grain_W_per_m_K": {"a": 4.7, "b": 4.8, "c": 5.7}, "frequency_below_which_heat_is_carried_in_100_nm_grains_cm-1": {"50%": 96, "90%": 282}, "percent_of_heat_by_the_lowest_three_branches_in_100_nm_grains": 71, "lattice_thermal_diffusivity_mm2_per_s": 2.5, "isochoric_heat_capacity_MJ_per_m3_K": 2.66, "heat_carriers": {"median_free_path_nm": 15, "median_speed_km_per_s": 3.1, "median_lifetime_ps": 4.4, "percent_of_heat_capacity_that_carries_half_the_heat": 2.4}, "frequency_below_which_heat_is_carried_cm-1": {"50%": 85, "90%": 248}, "percent_of_heat_by_frequency_cm-1": {"0 to 50": 24, "50 to 100": 37, "100 to 150": 19, "150 to 200": 6, "200 to 250": 4, "250 to 300": 3, "300 to 350": 2, "over 350": 5}, "percent_of_heat_by_branch": {"1": 34, "2": 27, "3": 16, "4": 3, "5": 3, "6": 2, "7 to 24": 15}, "modes_that_carry_the_most_heat": [{"branch": 3, "at": "q = (0, 0, 1/11)", "equivalent_wavevectors": 2, "frequency_cm-1": 41, "speed_km_per_s": 5.8, "lifetime_ps": 32, "percent_of_heat": 1.9}, {"branch": 3, "at": "q = (0, 1/11, 0)", "equivalent_wavevectors": 2, "frequency_cm-1": 34, "speed_km_per_s": 6.0, "lifetime_ps": 19, "percent_of_heat": 1.2}, {"branch": 2, "at": "q = (0, 1/11, 0)", "equivalent_wavevectors": 2, "frequency_cm-1": 30, "speed_km_per_s": 5.5, "lifetime_ps": 18, "percent_of_heat": 1.0}, {"branch": 2, "at": "q = (1/11, −1/11, 0)", "equivalent_wavevectors": 2, "frequency_cm-1": 31, "speed_km_per_s": 5.0, "lifetime_ps": 19, "percent_of_heat": 0.9}, {"branch": 1, "at": "q = (0, 1/11, −1/11)", "equivalent_wavevectors": 2, "frequency_cm-1": 20, "speed_km_per_s": 3.1, "lifetime_ps": 50, "percent_of_heat": 0.8}, {"branch": 1, "at": "q = (0, 1/11, 0)", "equivalent_wavevectors": 2, "frequency_cm-1": 27, "speed_km_per_s": 4.9, "lifetime_ps": 18, "percent_of_heat": 0.8}, {"branch": 2, "at": "q = (1/11, 0, −1/11)", "equivalent_wavevectors": 2, "frequency_cm-1": 31, "speed_km_per_s": 4.4, "lifetime_ps": 21, "percent_of_heat": 0.8}, {"branch": 2, "at": "q = (1/11, 0, 0)", "equivalent_wavevectors": 2, "frequency_cm-1": 23, "speed_km_per_s": 2.8, "lifetime_ps": 51, "percent_of_heat": 0.7}], "heat_capacity_weighted_anharmonic_linewidth_percent_of_frequency": 2.2, "cubic_forces_at_classical_thermal_displacements_percent_of_harmonic": 20, "four_phonon_percent_of_heat_carrying_phonons_scattering": 9, "tunnelling_percent_of_conductivity": 6}, "ground_state": {"method": "r²SCAN+U", "program": "dft", "energy_above_hull_meV_per_atom": 2, "magnetic_order": "ferromagnetic"}, "notes_on_the_results": {"notes": ["Those differ slightly, which adds to the error of any difference between the runs, and can by itself fail a check.", "The direction of the lowest principal value lies 15° from a.", "The conductivity would be 10% higher without four-phonon scattering, and 2% lower in the relaxation-time approximation.", "Our own correction for the longest sound waves, which phono3py's mesh samples poorly, gives 8% of the conductivity.", "The grains' walls are taken to scatter every phonon. The conductivity in grains includes 0.43 W/(m K) of tunnelling, which was calculated again with the walls' scattering added to the modes' widths. The values by axis within one grain include tunnelling.", "Tunnelling isn't calculated again for the mean values without four-phonon scattering and with one isotope of each element, but is held at 0.43 W/(m K).", "By the fitted force constants, the lowest optical mode at Γ is 105 cm⁻¹, with 91% of its kinetic energy on F (27% on F3 and 24% on F2); and the lowest mode of the waves that double the cell, at q = (0, 1/2, 1/2), is 81 cm⁻¹, with 54% of its kinetic energy on V (28% on V1 and 27% on V2), 33% on F (13% on F5 and 10% on F3) and 13% on O. A mode can be low because its atoms are heavy, so these shares needn't show which atom is held most loosely.", "A separate calculation of its harmonic spectrum, by frozen waves, found no imaginary mode at its own wavevectors."]}, "run_times": {"this_property": ["Drawing of randomly displaced supercells: 3 s on 4 vCPUs (AMD EPYC).", "r²SCAN+U single point, 258 runs (spin-polarised): from 14 s (24 atoms, 24 k-points) to 2.0 min (40 atoms, 18 k-points) on 16 vCPUs, summing to 2.6 h.", "r²SCAN+U single point, 40 runs (24 atoms, 18 k-points, spin-polarised): 33 s to 2.6 min each on 4 vCPUs (AMD EPYC), summing to 37 min.", "r²SCAN+U single point, 2 runs (40 atoms, spin-polarised): 8.3 min (12 k-points) and 8.9 min (16 k-points) on 16 vCPUs (AMD EPYC).", "PBEsol+U single point, 4 runs (8 atoms, spin-polarised): from 8 s (48 k-points, light settings) to 22 s (5×5×5 k-mesh) on 4 vCPUs (AMD EPYC), summing to 57 s.", "PBEsol+U search for the lowest filling of the orbitals, 2 runs (8 atoms, 3×3×3 k-mesh, spin-polarised, light settings): 7 to 23 s each on 4 vCPUs (AMD EPYC).", "PBEsol+U relaxation, 2 runs (8 atoms, spin-polarised): 17 s (5×5×5 k-mesh, 8 steps) and 23 s (7×7×7 k-mesh, 2 steps) on 16 vCPUs (AMD EPYC).", "PBEsol+U single point with band energies, 2 runs (8 atoms, 7×7×7 k-mesh, spin-polarised): 12 s (bands at 29 k-points) and 17 s (bands at 262 k-points) on 16 vCPUs (AMD EPYC).", "PBEsol+U DFPT permittivity and Born charges with their ground state (8 atoms, 6×6×6 k-mesh, 6×6×6 k-mesh for the field's response in a reduced basis, 640-point k-mesh for the sum of the electric susceptibility, spin-polarised): 2.3 min on 16 vCPUs (AMD EPYC).", "phono3py and FourPhonon, phonon Boltzmann transport with three-phonon scattering and randomly sampled four-phonon processes, after a fit of force constants to given forces (8 atoms, 1,331 three-phonon q-points): 15 min on 16 vCPUs (AMD EPYC).", "Together these used 55 vCPU-hours."]}}